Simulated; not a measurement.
{"formula": "Ba3Ga2N4", "space_group": "Pnna", "property": "surface energy and band edges", "of": {"face": "(1 1 1)", "termination": "Ba, with Ga at 0.29 Å and N at 0.59 Å beneath it as cut"}, "method": {"name": "r²SCAN on a slab, with HSE06 for the band edges that are marked so", "program": "dft", "known_error": "In our tests on ten faces, ionisation energies were on average 0.4 eV off in HSE06 and 0.8 in r²SCAN, and up to 1.1 and 1.7 too low (MgO), and seven faces' affinities 0.3 and 0.4 eV off on average, and up to 0.9 and 1.2; the surface energy is untested."}, "notes": ["The band edges are the crystal's own, and leave out the face's states in the gap.", "The cut isn't flat, but goes round some atoms.", "The cut breaks 17.3 Ba–N (2.62 to 3.37 Å) and 2.9 Ga–N (2.00 to 2.04 Å) bonds per nm², for the two new faces together.", "The slab is bare and stoichiometric. A learned potential (PET-OMat) chose its cut and starting positions, from which r²SCAN relaxed it, with its middle held. A reconstruction may have been missed.", "The remaining notes are on the crystal's structure and ground state.", "The gap in r²SCAN is typically 20 to 30% too narrow, by our tests."], "caution": "Some of these results are doubtful; see the notes after them.", "structure": {"cell": {"a": 6.209, "b": 10.491, "c": 10.063}, "sites": [["Ba", "4c", 0.25, 0, 0.094], ["Ba", "8e", 0.1103, 0.1557, 0.413], ["Ga", "4c", 0.25, 0, 0.7701], ["Ga", "4d", 0.6638, 0.25, 0.25], ["N", "8e", 0.0217, 0.0963, 0.6716], ["N", "8e", 0.1406, 0.647, 0.6282]], "relaxed_in": "r²SCAN", "starting_structure": "a measured one from the Crystallography Open Database", "slab": {"atoms": 180, "thickness_A": 23.6, "surface_cell": {"a": 11.82, "b": 12.19, "gamma": 74.5}}}, "values": {"surface_energy_J_per_m2": 0.71, "ionisation_energy_eV": 2.14, "electron_affinity_eV": 0.11, "ionisation_energy_hse06_eV": 2.48, "electron_affinity_hse06_eV": -0.15, "gap_at_face_eV": 1.13, "empty_surface_states_below_conduction_bottom_eV": 0.91, "tensile_surface_stress_averaged_over_directions_N_per_m": 1.0, "outer_atoms_move_out_from_slab_middle_A": {"Ba": -0.07}}, "ground_state": {"method": "r²SCAN", "program": "dft", "energy_above_hull_meV_per_atom": 0, "magnetic_order": "none"}, "notes_on_the_results": {"notes": ["The lowest of the face's empty states lies only 1.01 eV under the vacuum level, and so may reach well outside the face.", "Another cut of this face gives 0.68 J/m²."]}, "run_times": {"this_property": ["The learned potential PET-OMat, first guess at the structure, which DFT may not use (36 atoms): 10 s on 4 vCPUs (AMD EPYC).", "The learned potential PET-OMat, screening and relaxations of candidate slabs, 5 runs: from 59 s (at most 128 atoms, 1 face) to 6.8 min (at most 128 atoms, 12 faces) on 16 vCPUs, summing to 16 min.", "r²SCAN relaxation in a fixed cell (108 atoms, 4 k-points, cell with vacuum, 6 steps): 6 s on one H100 GPU.", "r²SCAN relaxation in a fixed cell (108 atoms, 4 k-points, cell with vacuum, 7 steps): 96 s on 16 vCPUs (AMD EPYC).", "r²SCAN single point (108 atoms, 9 k-points, cell with vacuum): 5 s on one H100 GPU.", "r²SCAN single point, 4 runs: from 21 s (36 atoms, 24 k-points) to 2.3 min (108 atoms, 4 k-points, cell with vacuum) on 4 vCPUs (Intel Xeon), summing to 4.7 min.", "r²SCAN relaxation in a fixed cell, 4 runs (cell with vacuum): from 35 s (72 atoms, 6 k-points, 6 steps) to 6.6 min (180 atoms, 4 k-points, 8 steps) on 16 vCPUs, summing to 13 min.", "r²SCAN single point, 15 runs: from 24 s (72 atoms, 4 k-points, cell with vacuum) to 13 min (108 atoms, 36 k-points, cell with vacuum) on 16 vCPUs (Intel Xeon), summing to 49 min.", "r²SCAN single point, 2 runs (36 atoms): 36 s (24 k-points) and 36 s (32 k-points) on 4 vCPUs (Intel Xeon).", "r²SCAN single point with band energies, 3 runs (cell with vacuum): from 3.7 min (108 atoms, 8 k-points, bands at 17 k-points) to 10 min (180 atoms, 9 k-points, bands at 14 k-points) on 16 vCPUs (Intel Xeon), summing to 23 min.", "r²SCAN single point with band energies, 2 runs (36 atoms, bands at 1 k-point): 29 s (12 k-points) and 31 s (16 k-points) on 4 vCPUs (Intel Xeon).", "HSE06 single point with band energies (36 atoms, 16 k-points, bands at 1 k-point): 49 s on 32 vCPUs (AMD EPYC).", "HSE06 single point, 3 runs (cell with vacuum): from 3.6 min (72 atoms, 4 k-points) to 9.0 min (108 atoms, 4 k-points) on 16 vCPUs (Intel Xeon), summing to 19 min.", "Together these used 33 vCPU-hours and 11 s of an H100.", "These runs were for 6 cuts of its faces together."]}}